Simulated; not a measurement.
{"material": "amorphous SiO₂/largely crystalline HfO₂ with an oxide layer of 50% Dy and 50% Ge", "family": "dipole layers between amorphous silica and largely crystalline hafnia", "design": {"dopant": "Ge", "codopant": "Dy", "share": 50}, "added_cations_1e14_per_cm2": {"Dy": 3.63, "Ge": 3.63}, "method": "Learned potentials made this structure. NEP89 quenched the two films, and PET-MAD relaxed them, and then, with every mass set to 25 u, melted the middle of the stack at 5000 K, held it at 3200 K for 4.5 ps, cooled it to 1400 K in 9 ps and then to 100 K, and relaxed it. r²SCAN in our DFT code at 500 eV (PAW, Γ point, dipole correction) then relaxed it for up to 12 steps, towards 0.12 eV/Å. Atoms tagged 0 stayed where the potentials put them, and those tagged 2 moved as one body. The undoped stacks' and crystalline oxides' values were calculated beforehand in our DFT code, with the same PAW files. A threshold shift is the vacuum step of a blank, which is the same stack with a layer of HfO₂, less this stack's. The learned potential is poor for open 4f shells, so it melted Y in place of Dy, and only the DFT relaxation tells the two apart. There Dy is trivalent, with its 4f electrons held in the core, so their levels are left out of the gap.", "check_against_measurements": "This method missed its check: for six elements, differences between mean shifts were 0.32 V off, where 0.25 was allowed and predicting no change gives 0.44. That supports a large change's direction, and not its size. The other quantities are unchecked. Measured with Dy alone, in other stacks: about −0.25 V from a 1 nm cap, of which an unknown share reached the interface (Van Elshocht et al., Journal of Vacuum Science and Technology B 27, 209, 2009). No measured shift was compared for Ge.", "limits": "There is no silicon channel, gate metal or fixed charge, and the layer was put at the interface by hand. The potentials have no explicit long-range electrostatics. PET-MAD's energies favour large dipoles more than r²SCAN's do, so it probably exaggerates differences between layers. The slab's free faces can set its gap. The melt's height is fixed by an assumed volume for each oxide, which the added thickness mostly repeats.", "note": "This is one small glass. Its step scatters from glass to glass by 0.6 to 1.2 V, depending on the layer, so only the mean of many is a prediction. A state's shares are as our DFT code divides it among the atoms, and another division would give other shares.", "caution": "Some of these results are doubtful; see the notes after them.", "zero_of_the_shifts": "The blank only adds HfO₂ to HfO₂, which should shift nothing, yet its vacuum step lies 0.26 ± 0.05 V from that of the stack with no layer, for an unknown cause. So the zero of these shifts is unsure by about that much, and those from the blank were mostly more negative than the measured ones. This layer's mean shift is negative from the blank and positive from the stack with no layer, so the calculation doesn't show which way it moves a threshold.", "threshold_shift_of_all_cells_V": {"mean": -0.188, "standard_error": 0.068, "cells": 127, "mean_from_the_stack_with_no_layer": 0.074}, "r2SCAN": {"vacuum_step_hafnia_less_silica_eV": -2.012, "slab_gap_eV": 3.953, "highest_filled_state_shares": {"O": 0.95, "Si": 0.01, "Hf": 0.01, "Dy": 0.0, "Ge": 0.02}, "lowest_empty_state_shares": {"O": 0.46, "Si": 0.0, "Hf": 0.44, "Dy": 0.01, "Ge": 0.08}, "threshold_shift_V": 0.372, "largest_force_left_eV_per_angstrom": 0.119, "dopants": {"Dy": {"effective_coordination_number": 5.2, "oxygen_bond_angstrom": 2.23, "share_of_its_oxygens_on_Si": 0.25, "share_of_its_oxygens_on_Hf": 0.8}, "Ge": {"effective_coordination_number": 3.95, "oxygen_bond_angstrom": 1.76, "share_of_its_oxygens_on_Si": 0.15, "share_of_its_oxygens_on_Hf": 0.62}}, "Si_O_Si_bridges": 45, "oxygens_on_one_Si": 6, "O_O_bonds": 0}, "HSE06_on_that_structure": {"vacuum_step_hafnia_less_silica_eV": -2.145, "slab_gap_eV": 5.042}, "structure_from_the_learned_potentials": {"cell_angstrom": [10.5, 10.5, 29.0], "elements": "O O Si O Si O Si O O O O Si O Si O O Si O O O O O O Si O O O O Si O O O Si Si Si O O Si O O Si O Si O O Si Si O O Si O Si Si O Si Si O O O O O O O O O O O Si O O Si Si O O Hf Hf O O O Hf Hf O O O O Hf Hf O Hf O Hf Hf O O O O O O O Hf Hf O O O O O O O O O Hf Hf O O O Hf Hf O O Hf O Hf O O O O Hf O Hf Hf O Hf Hf O O O O O Hf O Hf O O O O Dy O O O O Dy O O Ge O Ge Ge O Dy Ge O Dy O O O O", "tags": "0000110011101101010100000011000010000101101100111010111101000110010010101112212211121221222121112122111121111221121212222122211122211222121212211111111111111111111111", "positions_angstrom": [[2.664, 7.051, 7.377], [5.564, 3.476, 7.849], [6.219, 0.589, 6.878], [2.446, 10.055, 8.788], [4.297, 4.043, 11.731], [6.615, 9.828, 9.832], [6.163, 3.412, 6.348], [1.375, 8.033, 5.344], [8.33, 9.034, 11.537], [7.292, 7.086, 10.129], [10.477, 7.295, 11.828], [8.824, 4.387, 7.166], [4.594, 5.626, 11.944], [6.655, 2.3, 12.158], [7.292, 1.156, 7.99], [1.116, 5.294, 10.669], [5.41, 6.345, 5.855], [4.099, 7.058, 9.782], [6.736, 7.254, 5.545], [0.14, 9.732, 10.093], [0.376, 8.959, 7.596], [8.032, 5.595, 7.846], [9.531, 3.603, 8.406], [0.558, 3.048, 8.428], [3.46, 4.846, 8.427], [6.916, 9.828, 6.144], [6.766, 1.012, 13.086], [6.507, 1.899, 10.567], [0.179, 8.973, 5.997], [4.008, 6.889, 5.16], [3.392, 2.081, 8.449], [5.607, 4.732, 5.531], [1.292, 3.802, 11.25], [7.649, 8.38, 6.336], [3.836, 6.4, 8.304], [9.908, 4.815, 6.025], [5.872, 1.86, 5.881], [9.497, 10.2, 11.104], [5.21, 6.528, 7.453], [1.545, 7.699, 9.678], [9.369, 3.354, 13.256], [7.77, 8.082, 7.946], [4.358, 7.134, 11.401], [9.754, 6.684, 9.341], [9.162, 8.438, 5.698], [3.307, 0.58, 7.826], [8.24, 6.834, 8.843], [1.217, 9.074, 14.045], [0.177, 3.262, 12.287], [0.934, 4.253, 5.92], [2.728, 3.692, 11.993], [4.21, 3.451, 8.712], [7.259, 0.832, 9.615], [7.989, 3.245, 12.415], [1.15, 9.116, 9.005], [6.926, 8.543, 10.775], [0.987, 2.714, 5.298], [4.607, 3.587, 10.238], [1.383, 4.032, 7.449], [1.86, 5.415, 5.287], [4.829, 0.07, 7.574], [1.154, 2.877, 9.912], [10.129, 10.492, 12.548], [2.594, 0.757, 6.371], [7.766, 3.491, 6.366], [8.755, 0.841, 10.251], [0.278, 0.039, 5.491], [2.464, 6.873, 5.757], [5.634, 8.143, 11.669], [0.528, 1.597, 7.68], [0.462, 6.749, 10.433], [1.073, 1.298, 6.15], [0.684, 4.271, 16.046], [9.839, 7.1, 15.519], [8.826, 4.999, 19.756], [2.458, 8.7, 23.419], [0.987, 8.703, 22.025], [10.119, 5.254, 18.238], [8.958, 8.712, 21.818], [2.46, 1.698, 23.418], [8.825, 8.887, 19.786], [10.21, 10.414, 20.008], [9.437, 4.833, 13.96], [1.312, 10.452, 23.839], [3.568, 7.946, 15.196], [2.459, 5.196, 23.416], [10.376, 3.45, 22.303], [7.34, 5.401, 18.561], [7.712, 5.202, 23.403], [3.757, 6.949, 23.789], [5.122, 6.951, 22.313], [3.506, 1.766, 19.688], [3.756, 10.45, 23.794], [10.17, 3.45, 20.16], [2.133, 7.141, 20.03], [2.202, 1.622, 14.533], [8.959, 1.701, 21.821], [4.553, 8.764, 17.89], [0.99, 5.199, 22.02], [5.12, 10.451, 22.316], [3.488, 5.19, 19.652], [1.524, 6.211, 14.126], [4.877, 10.254, 20.187], [2.102, 5.472, 18.135], [3.704, 8.705, 21.833], [7.677, 3.308, 19.988], [9.827, 6.998, 20.135], [2.325, 3.408, 19.644], [4.8, 3.476, 20.211], [6.234, 8.702, 22.02], [5.123, 3.45, 22.312], [1.048, 3.652, 17.943], [7.334, 8.432, 18.567], [6.236, 1.699, 22.026], [9.949, 8.696, 18.045], [10.377, 6.951, 22.302], [3.488, 8.705, 19.767], [9.009, 6.954, 23.771], [6.566, 10.449, 23.838], [7.711, 8.702, 23.404], [8.962, 5.203, 21.818], [8.273, 8.46, 16.435], [1.312, 3.451, 23.84], [9.007, 10.454, 23.781], [3.708, 1.698, 21.832], [2.395, 0.03, 19.358], [0.784, 10.426, 18.011], [1.961, 8.426, 17.692], [7.714, 1.7, 23.409], [10.374, 10.454, 22.306], [3.756, 3.446, 23.788], [0.497, 0.667, 14.351], [8.915, 1.765, 19.61], [6.236, 5.202, 22.018], [6.567, 3.454, 23.834], [1.314, 6.948, 23.834], [4.752, 7.015, 20.071], [9.007, 3.452, 23.774], [0.78, 6.916, 18.572], [3.708, 5.197, 21.832], [6.291, 0.027, 18.467], [0.99, 1.702, 22.024], [6.568, 6.953, 23.832], [7.669, 0.077, 19.964], [6.792, 9.946, 16.62], [7.235, 0.961, 15.119], [4.676, 5.046, 18.081], [2.629, 2.497, 17.25], [5.352, 3.195, 12.606], [0.015, 1.812, 18.223], [9.66, 8.259, 13.461], [0.142, 0.11, 16.164], [4.948, 1.542, 18.369], [0.125, 5.563, 15.054], [2.842, 0.042, 16.559], [3.31, 8.888, 16.624], [3.374, 1.66, 15.871], [9.459, 2.101, 14.328], [6.167, 3.444, 18.433], [2.345, 7.743, 13.872], [7.008, 7.117, 16.1], [5.901, 6.825, 17.886], [3.153, 7.753, 12.325], [7.587, 1.642, 17.95], [8.507, 9.559, 14.772], [5.062, 1.763, 15.59]]}, "structure_after_r2SCAN": {"cell_angstrom": [10.5, 10.5, 29.0], "elements": "O O Si O Si O Si O O O O Si O Si O O Si O O O O O O Si O O O O Si O O O Si Si Si O O Si O O Si O Si O O Si Si O O Si O Si Si O Si Si O O O O O O O O O O O Si O O Si Si O O Hf Hf O O O Hf Hf O O O O Hf Hf O Hf O Hf Hf O O O O O O O Hf Hf O O O O O O O O O Hf Hf O O O Hf Hf O O Hf O Hf O O O O Hf O Hf Hf O Hf Hf O O O O O Hf O Hf O O O O Dy O O O O Dy O O Ge O Ge Ge O Dy Ge O Dy O O O O", "tags": "0000110011101101010100000011000010000101101100111010111101000110010010101112212211121221222121112122111121111221121212222122211122211222121212211111111111111111111111", "positions_angstrom": [[2.664, 7.051, 7.377], [5.564, 3.476, 7.849], [6.219, 0.589, 6.878], [2.446, 10.055, 8.788], [4.262, 4.075, 11.732], [6.576, 9.835, 9.815], [6.163, 3.412, 6.348], [1.375, 8.033, 5.344], [8.306, 9.029, 11.488], [7.238, 7.083, 10.11], [10.494, 7.312, 11.835], [8.824, 4.387, 7.166], [4.553, 5.658, 11.952], [6.607, 2.32, 12.101], [7.292, 1.156, 7.99], [1.083, 5.294, 10.66], [5.41, 6.345, 5.855], [4.084, 7.074, 9.772], [6.736, 7.254, 5.545], [0.111, 9.752, 10.06], [0.376, 8.959, 7.596], [8.032, 5.595, 7.846], [9.531, 3.603, 8.406], [0.558, 3.048, 8.428], [3.46, 4.846, 8.427], [6.916, 9.828, 6.144], [6.731, 1.024, 13.011], [6.444, 1.917, 10.515], [0.179, 8.973, 5.997], [4.008, 6.889, 5.16], [3.392, 2.081, 8.449], [5.607, 4.732, 5.531], [1.272, 3.808, 11.242], [7.649, 8.38, 6.336], [3.836, 6.4, 8.304], [9.908, 4.815, 6.025], [5.872, 1.86, 5.881], [9.458, 10.207, 11.059], [5.21, 6.528, 7.453], [1.523, 7.705, 9.674], [9.308, 3.384, 13.187], [7.77, 8.082, 7.946], [4.322, 7.16, 11.387], [9.718, 6.691, 9.37], [9.162, 8.438, 5.698], [3.307, 0.58, 7.826], [8.218, 6.83, 8.844], [1.146, 9.107, 14.005], [0.147, 3.253, 12.266], [0.934, 4.253, 5.92], [2.697, 3.722, 12.005], [4.21, 3.451, 8.712], [7.219, 0.839, 9.603], [7.944, 3.27, 12.325], [1.144, 9.124, 8.999], [6.885, 8.545, 10.75], [0.987, 2.714, 5.298], [4.573, 3.612, 10.243], [1.383, 4.032, 7.449], [1.86, 5.415, 5.287], [4.829, 0.07, 7.574], [1.155, 2.876, 9.911], [10.074, 10.499, 12.506], [2.594, 0.757, 6.371], [7.766, 3.491, 6.366], [8.707, 0.859, 10.242], [0.278, 0.039, 5.491], [2.464, 6.873, 5.757], [5.601, 8.158, 11.661], [0.528, 1.597, 7.68], [0.445, 6.756, 10.433], [1.073, 1.298, 6.15], [0.595, 4.296, 15.925], [9.787, 7.134, 15.448], [8.754, 5.051, 19.642], [2.366, 8.747, 23.305], [0.896, 8.75, 21.911], [10.038, 5.288, 18.118], [8.866, 8.758, 21.704], [2.368, 1.745, 23.304], [8.742, 8.935, 19.675], [10.13, 10.46, 19.908], [9.368, 4.88, 13.856], [1.22, 10.498, 23.725], [3.51, 8.008, 15.099], [2.367, 5.243, 23.302], [10.284, 3.496, 22.189], [7.239, 5.478, 18.496], [7.621, 5.248, 23.289], [3.665, 6.996, 23.674], [5.03, 6.997, 22.199], [3.435, 1.804, 19.583], [3.664, 10.496, 23.68], [10.087, 3.499, 20.061], [2.042, 7.199, 19.911], [2.148, 1.65, 14.406], [8.867, 1.747, 21.707], [4.472, 8.821, 17.784], [0.899, 5.246, 21.906], [5.028, 10.497, 22.201], [3.417, 5.229, 19.53], [1.504, 6.236, 14.093], [4.797, 10.3, 20.079], [2.023, 5.51, 18.032], [3.613, 8.751, 21.719], [7.603, 3.353, 19.861], [9.752, 7.042, 20.019], [2.259, 3.44, 19.518], [4.73, 3.524, 20.096], [6.142, 8.748, 21.905], [5.031, 3.496, 22.198], [0.986, 3.687, 17.811], [7.241, 8.467, 18.477], [6.144, 1.745, 21.912], [9.863, 8.754, 17.936], [10.286, 6.997, 22.187], [3.409, 8.746, 19.656], [8.917, 7.0, 23.657], [6.474, 10.495, 23.723], [7.619, 8.748, 23.29], [8.87, 5.249, 21.704], [8.198, 8.51, 16.36], [1.22, 3.497, 23.725], [8.916, 10.5, 23.667], [3.616, 1.744, 21.718], [2.324, 0.076, 19.253], [0.706, 10.475, 17.91], [1.873, 8.466, 17.567], [7.622, 1.746, 23.295], [10.282, 10.5, 22.192], [3.664, 3.493, 23.674], [0.436, 0.717, 14.264], [8.834, 1.815, 19.491], [6.144, 5.248, 21.904], [6.475, 3.501, 23.72], [1.223, 6.994, 23.72], [4.673, 7.06, 19.954], [8.915, 3.499, 23.66], [0.7, 6.956, 18.449], [3.616, 5.243, 21.718], [6.208, 0.077, 18.358], [0.898, 1.748, 21.91], [6.476, 6.999, 23.718], [7.594, 0.128, 19.844], [6.71, 9.978, 16.53], [7.199, 1.002, 15.051], [4.593, 5.084, 17.963], [2.545, 2.548, 17.099], [5.328, 3.224, 12.591], [-0.057, 1.861, 18.127], [9.598, 8.301, 13.416], [0.061, 0.181, 16.074], [4.87, 1.595, 18.262], [0.062, 5.605, 14.948], [2.756, 0.096, 16.47], [3.227, 8.943, 16.519], [3.31, 1.694, 15.746], [9.366, 2.142, 14.271], [6.098, 3.492, 18.318], [2.274, 7.783, 13.794], [6.959, 7.163, 15.99], [5.81, 6.871, 17.752], [3.097, 7.8, 12.261], [7.51, 1.688, 17.826], [8.441, 9.619, 14.711], [5.003, 1.769, 15.49]]}, "notes_on_the_results": {"known_limit": "Where our DFT code holds a lanthanide's 4f shell in the core, it uses pslibrary's PAW files with an added f projector. That projector was set by agreement with VASP, so a repeat in VASP isn't wholly independent. "}, "run_times": ["melt and quench of 2 cells with the learned potential PET-MAD, 64 runs (166 atoms): 1,964 to 5,375 s each on 4 vCPUs (AMD EPYC, Intel Xeon).", "r²SCAN relaxation in our DFT code, 128 runs (166 atoms): 105 to 1,311 s each on 16 vCPUs (AMD EPYC, Intel Xeon).", "HSE06 single point in our DFT code, 4 runs (166 atoms): 472 to 553 s each on 16 vCPUs (AMD EPYC)."]}